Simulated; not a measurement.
{"formula": "Cd3TeS2", "space_group": "Fdd2", "property": "point defect", "of": {"defect": "S on Cd's site", "site": ["Cd", "16b", 0.0182, 0.0783, 0.511]}, "method": {"name": "HSE06 supercell at one k-point, with the atoms held where r²SCAN+rVV10 left them after a search in PBEsol, and corrected for its size", "program": "VASP 6.6.1, with our DFT code for the band gap and the permittivities, and pydefect 0.10.1 for the correction"}, "notes": ["Charges from +4 to −2 were calculated, in a supercell of 72 atoms whose images lie 12.1 Å apart. There, at one mean-value k-point, away from Γ, VASP relaxed 32 defect structures with PBEsol, and then, with r²SCAN+rVV10, the best at each charge that the defect held. A relaxation stops, often at its first step in the second functional, once it is predicted to gain under 4 meV more in the first or 8 meV in the second, and that gain is counted. One that runs out of steps may have up to 50 meV left. The size correction (after Kumagai and Oba) uses a static permittivity of 9.8 to 9.9 by axis. Of three sites it is on the one that is lowest at a charge of +4, by 0.37 and 0.64 eV in PBEsol. Its other charges were started only there, and on another site its levels may differ.", "The remaining notes are on the crystal's structure and ground state.", "Without spin–orbit coupling, a narrow gap in r²SCAN+rVV10 of a compound of Sb, Te, Hg or Tl can be too wide as well as too narrow."], "caution": "Some of these results are doubtful; see the notes after them.", "values": {"host_band_gap_eV": 1.67, "stable_charges": [2, 1, 0, -1, -2], "further_charges_may_be_stable": true, "transition_levels": [{"charges": "+2/+1", "above_valence_band_eV": 0.15, "below_conduction_band_eV": 1.52}, {"charges": "+1/0", "above_valence_band_eV": 0.25, "below_conduction_band_eV": 1.42}, {"charges": "0/-1", "above_valence_band_eV": 1.32, "below_conduction_band_eV": 0.35}, {"charges": "-1/-2", "above_valence_band_eV": 1.49, "below_conduction_band_eV": 0.18}]}, "structure": {"cell": {"a": 8.579, "b": 25.74, "c": 12.114}, "sites": [["Cd", "16b", 0.0005, 0.2406, 0], ["Cd", "16b", 0.0184, 0.4186, 0.5164], ["Cd", "16b", 0.0182, 0.0783, 0.511], ["Te", "16b", 0.0017, 0.3295, 0.1331], ["S", "8a", 0, 0, 0.1355], ["S", "8a", 0, 0, 0.6361], ["S", "16b", 0.0006, 0.164, 0.1334]], "relaxed_in": "r²SCAN+rVV10", "starting_structure": "a calculated one from the Alexandria database"}, "ground_state": {"method": "r²SCAN+rVV10", "program": "our DFT code", "energy_above_hull_meV_per_atom": 23, "magnetic_order": "none"}, "notes_on_the_results": {"notes": ["VASP then ran HSE06 on five of the defect's structures and on the perfect cell, with the atoms held. Those are the states that were stable in r²SCAN or might become so, and the hybrid hasn't tested any other charge. The valence-band top is the perfect cell's highest level, moved by r²SCAN's step from its k-point to the true top, and the gap of 1.7 eV is HSE06's by our DFT code. These values leave out spin–orbit coupling, which narrows the ground state's gap by 0.10 eV.", "As the Fermi level rises through the gap, the defect's charge seems to go from +2 to +1, then 0, then −1, then −2. (+2/+1) lies 0.15 eV above the valence-band top and 1.52 eV below the conduction-band bottom. (+1/0) lies 0.25 eV above the valence-band top and 1.42 eV below the conduction-band bottom. (0/−1) lies 1.32 eV above the valence-band top and 0.35 eV below the conduction-band bottom. (−1/−2) lies 1.49 eV above the valence-band top and 0.18 eV below the conduction-band bottom.", "Counting from the valence-band top, the study from r²SCAN+rVV10's energies, in the same gap, has (+2/+1) at 0.12 eV; (+1/0) at 0.22 eV; (0/−1) at 1.21 eV; (−1/−2) at 1.51 eV.", "At a charge of +2, it has 1 S at 2.12 Å and 2 Te at 2.60 to 2.65 Å, where Cd had 2 S at 2.53 Å and 2 Te at 2.79 Å (of which 1 S is now 2.84 Å away), and lies 0.3 Å off the site. At a charge of +1, with one unpaired electron and 70% of the atoms' spin on two Te and one S, it has 1 S at 2.13 Å and 2 Te at 2.64 to 2.75 Å, where Cd had 2 S at 2.53 Å and 2 Te at 2.79 Å (of which 1 S is now 3.08 Å away), and lies 0.6 Å off the site. At a charge of 0, it has 2 Te at 2.51 to 2.59 Å and 1 S at 2.56 Å, where Cd had 2 S at 2.53 Å and 2 Te at 2.79 Å (of which 1 S is now 3.39 Å away), and lies 1.0 Å off the site. At a charge of −1, with one unpaired electron and 68% of the atoms' spin on one S and one Te, it has 1 S at 2.08 Å, where Cd had 2 S at 2.53 Å and 2 Te at 2.79 Å (of which 2 Te are now 3.15 to 3.23 Å away and 1 S is now 3.73 Å away), and lies 1.7 Å off the site, and one S atom has moved 1.0 Å away from the defect's site. At a charge of −2, it has 1 S at 2.09 Å and 1 Cd at 2.48 Å, where Cd had 2 S at 2.53 Å and 2 Te at 2.79 Å (of which 2 Te are now 3.25 to 3.53 Å away and 1 S is now 3.92 Å away), and lies 2.0 Å off the site, and one S atom has moved 1.1 Å away from the defect's site.", "That near the valence-band top, and at so high a charge, (+2/+1) may not lie in the gap at all, given the error of the correction for the cell's size. That near the conduction-band bottom, and at so high a charge, (−1/−2) may not lie in the gap at all, given the error of the correction for the cell's size.", "At a charge of −2 it has moved so far that it is really an interstitial beside a vacancy. Only the nearest neighbours are listed, so longer bonds may be left out.", "The study in r²SCAN has these doubts, which the hybrid hasn't tested. A separate search, for the crystal's doping limits, found this defect lower, with a formation energy at the valence-band top of 2.00 eV at a charge of +1, though perhaps on another site. So a stable charge or a level may be missing or wrong here.", "The charges +1 and −1 are stable by 0.08 eV at most, which is within this method's error, so they may not all be stable."], "on_the_method": {"known_error": "This sort of defect wasn't checked systematically, but donors' levels deeper than 0.1 eV were 0.3 eV from measured ones on average, and anion vacancies' 0.5 eV."}}, "run_times": {"this_property": ["Our DFT code, r²SCAN single point (24 atoms, 15 k-points): 34 s on 4 vCPUs (AMD EPYC).", "Our DFT code, r²SCAN single point (24 atoms, 75 k-points): 25 s on 16 vCPUs (AMD EPYC).", "Our DFT code, r²SCAN single point with band energies (24 atoms, 15 k-points, bands at 33 k-points): 31 s on 16 vCPUs (AMD EPYC).", "Our DFT code, r²SCAN single point with band energies (24 atoms, 15 k-points, bands at 4 k-points): 37 s on 4 vCPUs (AMD EPYC).", "Our DFT code, HSE06 single point (24 atoms, 32 k-points): 5.4 min on 32 vCPUs (AMD EPYC).", "Our DFT code, r²SCAN single point with band energies (24 atoms, 32 k-points, bands at 4 k-points): 42 s on 4 vCPUs (AMD EPYC).", "Our DFT code, r²SCAN DFPT Γ-point phonons, permittivity and Born charges with their ground state (24 atoms, 48 k-points, further k-points of its own for the field's response): 7.0 min on 16 vCPUs (AMD EPYC).", "pydefect, finite-size charge corrections, 33 runs: 2 to 3 s each on 4 vCPUs, summing to 72 s.", "Its runs, timed or not, include those on the perfect crystal, and the semilocal search for the defect's structures."]}}